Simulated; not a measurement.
{"formula": "BaPdAsO6", "space_group": "P312", "property": "magnetic moments under pressure", "method": {"name": "r²SCAN, from cells of slightly less and more volume with the shape and atoms relaxed, at 0 K", "program": "dft", "known_error": "In our tests of r²SCAN on three strongly magnetic metals, the net moment's fall with pressure was within 12% of the measured one in two of them, but three times too small in YFe₂, and in 29 crystals whose d ln m/d ln V was 1 or more, another meta-GGA found no magnetic order in half, and typically differed by a factor of two in the rest."}, "notes": ["The remaining notes are on the crystal's structure and ground state.", "Without a U, r²SCAN can turn an insulating oxide or halide with moments into a metal.", "r²SCAN can give a metal moments that are too large, or that the real one lacks, and can choose the wrong order."], "caution": "The crystal's structure or ground state is in some doubt; see the notes after the results.", "values": {"log_moment_slope_with_log_volume": 0.1, "hydrostatic_bulk_modulus_GPa": 102}, "structure": {"cell": {"a": 5.057, "c": 5.841}, "sites": [["Ba", "1a", 0, 0, 0], ["Pd", "1d", "1/3", "2/3", 0.5], ["As", "1f", "2/3", "1/3", 0.5], ["O", "6l", 0.3905, 0.0204, 0.6817]], "relaxed_in": "r²SCAN", "starting_structure": "a calculated one from the Alexandria database"}, "ground_state": {"method": "r²SCAN", "program": "dft", "energy_above_hull_meV_per_atom": 111, "magnetic_order": "ferromagnetic", "kind_of_order_is_decided_in_this_method": false}, "notes_on_the_results": {"notes": ["With 2% less and more volume (steps of 0.02 in ln V), and the shape and atoms relaxed, in the same magnetic order, the pressure changes by +2.13 and −1.95 GPa, which is a bulk modulus of 102 GPa. Each 1% of volume changes a by 0.22% and c by 0.56%.", "The integral of the spin density's size, which is 0.12 μB per atom, changes by −0.20% when squeezed and by +0.20% when stretched, so d ln m/d ln V is 0.10. The net moment doesn't change.", "The remaining notes are on the crystal's structure and ground state.", "The magnetic order is undecided, since the lowest states are too close to rank with confidence.", "The Pd ions lie on a symmetry axis and, by a rough count from the net moment, may have their d level partly filled. Uniform strains that split it led to no clearly lower state, but no run started from a Jahn–Teller distortion that alternates from ion to ion. So r²SCAN could have missed a gap that needs such a distortion, or an order of the orbitals or charges."]}, "run_times": {"this_property": ["r²SCAN relaxation in a fixed cell, 7 runs (9 atoms, 900 k-points, spin-polarised): from 19 s (1 step) to 56 s (4 steps) on 16 vCPUs, summing to 3.6 min."]}}